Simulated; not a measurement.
{"formula": "K2GaAlF6", "space_group": "R-3", "property": "refractive index and optical absorption", "method": {"name": "r²SCAN by independent particles, moved to HSE06's gap, without excitons, local fields, phonons or spin–orbit coupling", "program": "dft", "known_error": "In our tests on 54 crystals with direct gaps over 1.2 eV, it missed the refractive index measured below the gap by 3% on average, while Abbe numbers were about a quarter too high, and absorption near the edge was often only half the measured."}, "notes": ["The onsets rest on HSE06's gap, which is too narrow in such halides, and leave out excitons, which lower a real edge and so take back part of that error. In our tests on five, that gap lay from 1.5 eV under the measured edge of absorption to 0.3 above it.", "Coordinates of k are in the reciprocal axes of the conventional cell.", "The remaining notes are on the crystal's structure and ground state.", "The gap of a halide in r²SCAN is typically 25 to 35% too narrow, by our tests."], "structure": {"cell": {"a": 6.096, "c": 14.192}, "sites": [["K", "6c", 0, 0, 0.2538], ["Ga", "3a", 0, 0, 0], ["Al", "3b", 0, 0, 0.5], ["F", "18f", 0.0623, 0.4664, 0.2405]], "relaxed_in": "r²SCAN", "starting_structure": "a calculated one from the Alexandria database"}, "values": {"refractive_index_at_long_wavelengths": 1.54, "electronic_permittivity": 2.36, "refractive_index_at_589_nm": 1.56, "refractive_index_at_589_nm_by_polarisation": {"across c": 1.55, "along c": 1.56}, "birefringence_at_long_wavelengths": 0.006, "birefringence_at_589_nm": 0.01, "abbe_number": 36, "onset_of_direct_absorption_at_1_per_μm_eV": 5.74, "onset_above_band_gap_eV": 0.13, "onset_of_direct_absorption_at_10_per_μm_eV": 5.9, "direct_absorption_at_589_nm_per_μm": 0, "efficiency_of_an_ideal_solar_cell_0.5_μm_thick_by_direct_absorption_percent": 0.0}, "ground_state": {"method": "r²SCAN", "program": "dft", "energy_above_hull_meV_per_atom": 119, "magnetic_order": "none"}, "notes_on_the_results": {"notes": ["Every transition is moved up by 0.78 eV, which makes the least direct gap 5.74 eV, as in HSE06. The band gap in HSE06 is 5.61 eV, and without phonons nothing is absorbed between the two.", "The transition across r²SCAN's least direct gap, at the zone-boundary point k = (0, 0, 1.5), is allowed: its Kane energy 2|p|²/m is 1.81 eV, as a mean over polarisations (0.00 across c and 5.4 along c).", "Some polarisation reaches 1 per μm at 5.74 eV, and at 5.99 eV all of them do, a spread of 0.24 eV. By axis, it is first reached at 5.99 eV across c and 5.74 eV along c.", "Up to 13 eV, the mean ε₂, smoothed by 0.1 eV, has 5 peaks, of which the lowest in energy and the most prominent are 3.7 at 6.2 eV, 4.2 at 7.0 eV, 1.4 at 9.4 eV and 1.2 at 10.1 eV."]}, "run_times": {"this_property": ["HSE06 single point with band energies (10 atoms, 50 k-points, bands at 4 k-points): 12 s on 16 vCPUs (Intel Xeon).", "r²SCAN single point with independent-particle optics (10 atoms, 5×5×5 k-mesh, 71 bands, k·p interpolation between the k-points): 24 s on 4 vCPUs (Intel Xeon).", "r²SCAN single point with independent-particle optics (10 atoms, 5×5×5 k-mesh, 1 k-point for the optics, 21 empty bands): 10 s on 4 vCPUs (Intel Xeon).", "Together these used 5.5 vCPU-minutes."]}}